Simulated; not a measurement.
{"formula": "PbI2", "space_group": "P6_3mc", "property": "refractive index and optical absorption", "method": {"name": "r²SCAN with spin–orbit coupling, by independent particles, with the shift that would give HSE06's gap without the coupling, and without excitons, local fields or phonons", "program": "dft", "known_error": "In our tests it missed 15 measured gaps of compounds of Tl, Pb or Bi by 0.4 eV on average, mostly too low, and eight refractive indices were 4% too high."}, "notes": ["Each transition is smeared by 0.1 eV, which limits how well an onset is placed.", "Local fields would lower the index and the absorption most for light polarised perpendicular to its layers. In our tests on four layered semiconductors, that index less the one within the layers was 0.2 to 0.6 too high, so a large birefringence may be half the real one, and a small one many times too small or of the wrong sign.", "In our tests on five halides of Tl or Pb, HSE06's gap with the coupling was 0.4 to 1.0 eV narrower than the measured one.", "The remaining notes are on the crystal's structure and ground state.", "Without spin–orbit coupling, the gap in r²SCAN+rVV10 of a halide of Tl or Pb is typically about 10% too narrow.", "With spin–orbit coupling a gap in r²SCAN+rVV10 is usually too narrow, so it needn't be nearer the real one than the gap without."], "caution": "Some of these results are doubtful; see the notes after them.", "values": {"refractive_index_at_long_wavelengths": 2.57, "electronic_permittivity": 6.61, "refractive_index_at_589_nm": 2.99, "refractive_index_at_589_nm_by_polarisation": {"across c": 3.07, "along c": 2.81}, "birefringence_at_long_wavelengths": 0.085, "birefringence_at_589_nm": 0.259, "abbe_number": null, "onset_of_direct_absorption_at_1_per_μm_eV": 2.11, "onset_above_band_gap_eV": 0.05, "onset_of_direct_absorption_at_10_per_μm_eV": 2.68, "direct_absorption_at_589_nm_per_μm": 0.93, "efficiency_of_an_ideal_solar_cell_0.5_μm_thick_by_direct_absorption_percent": 19.6}, "measured": ["The measured band gap is 2.54 eV, at 1.5 K, taken here to be of the form with space group P6_3mc (quoted by Landolt–Börnstein).", "A measured gap includes the effects of vibrations and of spin–orbit coupling, which usually narrow it, and an optical one is lower again by the exciton's binding. Where the gap is indirect, a value that isn't said to be direct or indirect may be the lowest direct gap.", "Measured on PbI2 (2H, P-3m1): electronic permittivity 5.9 (along c).", "Measured on PbI2 (P-3m1): electronic permittivity 7.2 (single crystal, in the basal plane, 300 K, spectroscopic ellipsometry).", "Measured on PbI2 (P-3m1): electronic permittivity 6.1 (in the basal plane, infrared reflectivity).", "Measured on PbI2 (P-3m1): refractive index 2.7.", "Measured on PbI2 (P-3m1): refractive index 2.8 (at 589 nm, in the basal plane).", "Measured on PbI2 (P-3m1): refractive index 2.13 (at 589 nm, along c)."], "structure": {"cell": {"a": 4.559, "c": 14.138}, "sites": [["Pb", "2b", "1/3", "2/3", 0], ["I", "2a", 0, 0, 0.1331], ["I", "2b", "1/3", "2/3", 0.3669]], "relaxed_in": "r²SCAN+rVV10", "starting_structure": "a measured one from the Crystallography Open Database"}, "ground_state": {"method": "r²SCAN+rVV10", "program": "dft", "energy_above_hull_meV_per_atom": 0, "magnetic_order": "none"}, "notes_on_the_results": {"notes": ["Every transition is moved up by 0.30 eV, which without the coupling would make the least direct gap 2.94 eV, as in HSE06. The coupling narrows r²SCAN's least direct gap by 0.88 eV, to 1.76 eV, which the shift makes 2.06 eV. It narrows r²SCAN's band gap by 0.88 eV, and the same change turns the 2.94 eV in HSE06 into 2.06 eV.", "Some polarisation reaches 1 per μm at 2.08 eV, and at 2.44 eV all of them do, a spread of 0.36 eV. By axis, it is first reached at 2.08 eV across c and 2.44 eV along c.", "Up to 9 eV, the mean ε₂, smoothed by 0.1 eV, has peaks of 11 at 3.7 eV and 9.8 at 5.3 eV.", "Light of 589 nm lies above the direct gap, so the index there is the real part of a complex one, which we haven't tested and which can change fast with the wavelength. The mean index rises by 0.3862 from 656 to 486 nm, for an Abbe number of 5.2, which doesn't count, since the crystal absorbs at or near those wavelengths.", "Sunlight (AM1.5G) offers 13.3 mA/cm² above the band gap of 2.06 eV, of which a film 500 nm thick on a mirror, with no reflection at its front, absorbs 12.1. With only the radiative loss of a perfect absorber with that gap, a film's efficiency would be 19.6%.", "Without the coupling, by the same functional and shift, absorption would reach 1 per μm at 3.26 eV, which is 0.32 eV above its band gap of 2.94 eV; the spread between polarisations would be 0.38 eV; the index at 589 nm would be 2.65; the Abbe number would be 9.6; a film's efficiency would be 3.0%."]}, "run_times": {"this_property": ["r²SCAN single point, 2 runs (6 atoms): 7 s (50 k-points) and 11 s (192 k-points) on 4 vCPUs (AMD EPYC).", "r²SCAN single point with band energies, 2 runs (6 atoms, 50 k-points): 7 s (bands at 3 k-points) and 16 s (bands at 44 k-points) on 4 vCPUs (AMD EPYC).", "HSE06 single point with band energies (6 atoms, 50 k-points, bands at 3 k-points): 19 s on 16 vCPUs (AMD EPYC).", "r²SCAN+SOC single point with band energies (6 atoms, 50 k-points, with a search for the band edges over many further k-points): 8 s on 16 vCPUs (AMD EPYC).", "r²SCAN+SOC single point with independent-particle optics (6 atoms, 98 k-points, 12,250-point k-mesh for the optics, 182 bands): 9.4 min on 16 vCPUs (AMD EPYC).", "r²SCAN single point with independent-particle optics (6 atoms, 98 k-points, 12,250-point k-mesh for the optics, 91 bands): 1.7 min on 16 vCPUs (AMD EPYC).", "r²SCAN single point with independent-particle optics (6 atoms, 72 k-points, 91 bands, k·p interpolation between the k-points): 50 s on 4 vCPUs (AMD EPYC).", "Together these used 3.2 vCPU-hours."]}}